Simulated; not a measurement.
{"formula": "Ti3GeC2", "space_group": "P6_3/mmc", "property": "the optical frequencies, with the atoms that move in each", "method": {"name": "lattice dynamics at Γ, starting from the crystal as relaxed in HSE06+D3", "program": "our DFT code", "run_in": "HSE06+D3", "as_run": ["Our DFT code calculated the vibrations at Γ from displacements in HSE06+D3, for the relaxed crystal. No second code here has checked a metal's vibrations in a hybrid."], "in_general": "The harmonic frequencies at the zone centre of the primitive cell are calculated in the ground state's own method and magnetic order, for a metal or an insulator. They leave out the longitudinal shift, anharmonicity and the rest of the zone, so they can't show that a crystal is stable. Against 15 or more crystals' measurements, r²SCAN's and HSE06's highest frequency was typically 2 or 3% off, more if soft. Our DFT code gives the force constants, or VASP the forces on displaced atoms, from which our own scripts take them. The scripts impose the crystal's symmetry and the acoustic sum rule, and find the modes."}, "notes": ["Our DFT code calculated the vibrations at Γ from displacements in HSE06+D3, for the relaxed crystal. No second code here has checked a metal's vibrations in a hybrid."], "structure": {"cell": {"a": 3.029, "c": 17.52}, "sites": [["Ti", "2a", 0, 0, 0], ["Ti", "4f", "1/3", "2/3", 0.1334], ["Ge", "2b", 0, 0, 0.25], ["C", "4f", "1/3", "2/3", 0.5719]], "relaxed_in": "HSE06+D3", "starting_structure": "a calculated one from the Materials Project"}, "values": {"lowest_optical_vibration_at_Γ_in_cm⁻¹": 95, "highest_vibration_at_Γ_without_the_longitudinal_shift_in_cm⁻¹": 731}, "notes_on_the_results": {"notes": ["Optical vibrations at Γ in cm⁻¹, each with the element that has the largest share of its kinetic energy: 95 (×2, 86% Ti), 99 (×2, 87% Ge), 139 (×2, 69% Ge), 144 (86% Ti), 168 (73% Ge), 203 (×2, 93% Ti), 204 (×2, 81% Ti), 264 (66% Ge), 298 (×2, 99% Ti), 300 (×2, 100% Ti), 303 (93% Ti), 326 (70% Ti), 435 (97% Ti), 446 (92% Ti), 607 (83% C), 620 (83% C), 666 (×2, 93% C), 669 (×2, 93% C), 672 (×2, 86% C), 672 (×2, 86% C), 719 (95% C), 731 (93% C).", "Each element's frequency in cm⁻¹, if one of its atoms moved in every primitive cell, all in step, with the other atoms held, as a root mean square over sites and directions: Ti 305, Ge 163 and C 636. That leaves out the forces between an atom and its own copies, the nearest 3.0 Å away, so an atom that moved alone could be far faster. The root mean square of all the frequencies at Γ, with the three acoustic ones as zero, is 431 cm⁻¹."]}, "run_times": {"this_calculation": ["Our DFT code, HSE06+D3 finite-difference Γ-point phonons with their ground state (12 atoms, 768 k-points): 36 min on 32 vCPUs (Intel Xeon).", "Our DFT code, r²SCAN+rVV10 single point with band energies (12 atoms, 507 k-points, bands at 162 k-points): 11 s on 16 vCPUs (AMD EPYC).", "Together these used 19 vCPU-hours."]}}